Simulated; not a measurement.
{"formula": "Mg3Ag6Zn", "space_group": "P2_1/m", "property": "electric field gradients and quadrupole couplings", "method": {"name": "r²SCAN", "program": "dft", "known_error": "In our tests on 74 crystals, 83 quadrupole couplings of various elements lay typically 10% from the measured ones, and within 25% four times in five, though small ones can be far off."}, "caution": "Some of these results are doubtful; see the notes after them.", "values": {"sites": null}, "structure": {"cell": {"a": 7.846, "b": 4.676, "c": 9.955, "beta": 108.46}, "sites": [["Mg", "2e", 0.0473, 0.25, 0.3913], ["Mg", "2e", 0.2672, 0.25, 0.9934], ["Mg", "2e", 0.8563, 0.25, 0.7857], ["Ag", "2e", 0.165, 0.25, 0.6863], ["Ag", "2e", 0.3627, 0.25, 0.2998], ["Ag", "2e", 0.5544, 0.25, 0.8716], ["Ag", "2e", 0.6574, 0.25, 0.177], ["Ag", "2e", 0.74, 0.25, 0.4857], ["Ag", "2e", 0.9628, 0.25, 0.0859], ["Zn", "2e", 0.4545, 0.25, 0.5874]], "relaxed_in": "r²SCAN", "starting_structure": "a calculated one from the Alexandria database"}, "ground_state": {"method": "r²SCAN", "program": "dft", "energy_above_hull_meV_per_atom": 15, "magnetic_order": "none"}, "notes_on_the_results": {"notes": ["The gradients are for atoms at rest. Vzz is the tensor's principal value of largest size, in 10²¹ V/m², and η its asymmetry. C_Q is the size of eQVzz/h, for ⁶⁷Zn, which has spin 5/2 and Q = +122 mb (Stone, IAEA, INDC(NDS)-0833, 2021). A site's number counts its element's sites in the structure's order. None is given as a value, since a gradient at Zn didn't settle.", "The gradient at Zn didn't settle, since its Vzz of about −0.53 changes by 0.18 on a coarser mesh of k-points.", "Vzz at other sites: Mg1 +0.07, Mg2 −0.09, Mg3 +0.11, Ag1 +2.02, Ag2 −1.06, Ag3 +2.57, Ag4 +0.82, Ag5 +1.36 (with η = 0.89, so of unsure sign), Ag6 −2.03. Vzz at Ag2, Ag4 and Ag6 is unsure, since it changes much with the k-points.", "At another element's site that isn't called unsure, a coarser mesh of k-points may change the gradient by up to a quarter, or by 0.04 × 10²¹ V/m² where it is small."]}, "run_times": {"this_property": ["r²SCAN single point with electric field gradients, 2 runs (20 atoms): 22 s (270 k-points) and 65 s (560 k-points) on 16 vCPUs."]}}